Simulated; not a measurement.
{"formula": "LaPuNI2Br", "space_group": "C2/m", "property": "effective masses", "method": {"name": "r²SCAN+rVV10 without spin–orbit coupling or phonons, as the bare bands' conductivity masses, averaged over each edge's carriers at 300 K", "program": "The DFT code and BoltzTraP2 26.3.1"}, "notes": ["A carrier's mass is the harmonic mean over directions.", "The distance to the next band is the least at one k-point, among the states within 0.1 eV of the edge.", "Spin–orbit coupling splits a degenerate valence top, and can make the holes' density-of-states mass lighter.", "The moments are held in their order, which a real crystal may have lost at 300 K. Another order, even of nearly the same energy, can halve or double a heavy mass.", "Values are capped at 50 mₑ. A heavier mass is only rough, and the interpolation's noise can make it far too light.", "In reality an actinide's 5f bands are much changed by spin–orbit coupling and by correlation, which are left out, so the figures for any edge that is made of them are only a rough guide.", "The remaining notes are on the crystal's structure and ground state.", "A partly filled 5f shell has several states in r²SCAN, and a calculation can end in one that is up to 0.1 eV per atom above the lowest, with another gap and another ranking of the magnetic orders.", "r²SCAN puts the filled 5f levels of plutonium too high and the empty ones too low, so the real gap may be much wider than r²SCAN's, as it was by 1.5 to 2 eV in our tests of three dioxides.", "With spin–orbit coupling a gap in r²SCAN+rVV10 is usually too narrow, so it needn't be nearer the real one than the gap without.", "r²SCAN+rVV10 can choose the wrong magnetic order, or give one to a crystal that really has none."], "caution": "Some of these results are doubtful; see the notes after them.", "structure": {"cell": {"a": 17.609, "b": 4.137, "c": 11.541, "beta": 119.25}, "sites": [["La", "4i", 0.1282, 0, 0.2766], ["Pu", "4i", 0.4196, 0, 0.043], ["N", "4i", 0.4337, 0, 0.8577], ["I", "4i", 0.0601, 0, 0.7336], ["I", "4i", 0.3432, 0, 0.4781], ["Br", "4i", 0.2154, 0, 0.1047]], "relaxed_in": "r²SCAN+rVV10", "starting_structure": "a calculated one from the Open Quantum Materials Database"}, "values": {"electron_mass_mₑ": 42, "electron_masses_by_direction_mₑ": {"along b": 17, "at 20° from [101]": "over 50", "at 6° from [10−1]": "over 50"}, "electron_mass_within_layers_mₑ": 30, "electron_density_of_states_mass_mₑ": 15, "effective_density_of_conduction_states_at_300_K_per_cm3": 1.4e+21, "distance_to_the_next_conduction_band_of_its_spin_eV": 0.0, "hole_mass_mₑ": 18, "hole_masses_by_direction_mₑ": {"along b": 6.0, "at 13° from [101]": "over 50", "at 13° from [10−1]": "over 50"}, "hole_mass_within_layers_mₑ": 12, "hole_density_of_states_mass_mₑ": 14, "effective_density_of_valence_states_at_300_K_per_cm3": 1.3e+21, "distance_to_the_next_valence_band_of_its_spin_eV": 0.0}, "ground_state": {"method": "r²SCAN+rVV10", "program": "dft", "energy_above_hull_meV_per_atom": 13, "magnetic_order": "antiferromagnetic"}, "notes_on_the_results": {"notes": ["Electrons: 16.9 mₑ along b, 120 at 20° from [101] and 340 at 6° from [10−1], with a harmonic mean of 42.5. Within the layers the mass runs from 16.9 mₑ along b to 120 at 17° from the normal to the ab plane, with a harmonic mean of 29.7, or 25.3 with the heavier counted as 50. Their density-of-states mass, with all bands and valleys, is 14.9 mₑ. At the edge's own wavevector, the next band of its spin lies 0.02 eV higher. Among the states within 0.1 eV of the edge, that vertical distance falls to zero.", "Holes: 5.98 mₑ along b, 4200 at 13° from [101] and 7100 at 13° from [10−1], with a harmonic mean of 17.9. Within the layers the mass runs from 5.98 mₑ along b to 4400 at 17° from the normal to the ab plane, with a harmonic mean of 11.9, or 10.7 with the heavier counted as 50. Their density-of-states mass, with all bands and valleys, is 13.7 mₑ. Two bands of one spin meet at the edge, to within 5 meV.", "The gap of these bands, 0.77 eV, is well under HSE06's, 2.02, so their edges may be other states than the real ones, or have other shapes.", "The magnetic cell is twice as large as the crystal's primitive cell. That folds the bands, so the next band can be the same one, brought from another wavevector.", "The remaining notes are on the crystal's structure and ground state.", "The ground state's moments on plutonium are the spins alone, without the orbital moments that spin–orbit coupling brings. The real moments on plutonium, and their order, may be quite different, or they may vanish.", "The ground state's band edges weren't searched for again with spin–orbit coupling, so its gap with that may be too wide."], "on_the_method": {"known_error": "We have no test on magnets or on bands as narrow as its electrons' and holes', whose masses depend strongly on the functional, and whose real carriers often hop as small polarons."}}, "run_times": {"this_property": ["r²SCAN+rVV10 single point with band energies, 5 runs (24 atoms, 60 k-points, spin-polarised): from 2.2 min (bands at 2 k-points) to 17 min (bands at 164 k-points) on 16 vCPUs (Intel Xeon), summing to 48 min.", "BoltzTraP2, band interpolation and Boltzmann transport (24 atoms, 20 bands, 152 irreducible k-points): 5 s on 4 vCPUs (AMD EPYC).", "Together these used 13 vCPU-hours."]}}